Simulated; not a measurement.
{"formula": "ZrO2", "space_group": "P2_1/c", "property": "point defect", "of": {"defect": "interstitial Zn"}, "method": {"name": "DD-RSH-CAM supercell at one k-point, with the atoms relaxed from where r²SCAN left them after a search in PBEsol, and corrected for its size, with r²SCAN's changes of energy in a larger supercell of 144 atoms", "program": "VASP 6.6.1, with our DFT code for the band gap and the permittivities, and pydefect 0.10.1 for the correction", "known_error": "This sort of defect wasn't checked systematically, but donors' levels deeper than 0.1 eV were 0.4 eV from measured ones on average, and anion vacancies' 0.2 eV; those tests had no larger supercell and no relaxation in the hybrid. This method failed a later check on impurities of many sorts, though it would have passed without the cases in Ge. It missed 6 of 24 measured levels, and we allowed at most a fifth. With each missed one put at a band edge, it was off by 19% of the gap on average, and a guess of mid-gap by 28%. That leaves out 82 more, which it hadn't settled or hadn't been run for. Of the 17 in hosts other than Ge it missed 3, and was off by 14%, against that guess's 25%."}, "notes": ["Charges from +2 to 0 were calculated, in a supercell of 72 atoms whose images lie 9.6 Å apart. There, at one mean-value k-point, away from Γ, VASP relaxed 17 defect structures with PBEsol, and then, with r²SCAN, the best at each charge that the defect held. A relaxation stops, often at its first step in the second functional, once it is predicted to gain under 4 meV more in the first or 8 meV in the second, and that gain is counted. One that runs out of steps may have up to 50 meV left. The size correction (after Kumagai and Oba) uses a static permittivity of 17 to 23 by axis.", "Each charge's spin was chosen at a k-point that splits degenerate levels, and in PBEsol unless another came close there, so a higher one may be the true one. Only its likeliest places were calculated, so a lower one may have been missed. Only the nearest neighbours are listed, so longer bonds may be left out.", "The remaining notes are on the crystal's structure and ground state.", "The gap in r²SCAN is typically 20 to 30% too narrow, by our tests."], "caution": "Some of these results are doubtful; see the notes after them.", "values": {"host_band_gap_eV": 6.27, "stable_charges": [2, 0], "further_charges_may_be_stable": true, "transition_levels": [{"charges": "+2/0", "above_valence_band_eV": 4.93, "below_conduction_band_eV": 1.34}]}, "structure": {"cell": {"a": 5.154, "b": 5.225, "c": 5.332, "beta": 99.41}, "sites": [["Zr", "4e", 0.2239, 0.0422, 0.2903], ["O", "4e", 0.0503, 0.7427, 0.5222], ["O", "4e", 0.4313, 0.1674, 0.6551]], "relaxed_in": "r²SCAN", "starting_structure": "a measured one from the Crystallography Open Database"}, "ground_state": {"method": "r²SCAN", "program": "our DFT code", "energy_above_hull_meV_per_atom": 0, "magnetic_order": "none"}, "notes_on_the_results": {"notes": ["VASP then relaxed the perfect cell and three of the defect's structures in DD-RSH-CAM, on the same lattice. The perfect cell's atoms moved by up to 0.05 Å, which gained 0.12 eV, and the defect's structures were given the same moves beforehand. The valence-band top is the perfect cell's highest level, moved by r²SCAN's step from its k-point to the true top. The gap of 6.27 eV is DD-RSH-CAM's by our DFT code on r²SCAN's structure, plus the 0.11 eV by which relaxing widened it at the cell's k-point. DD-RSH-CAM's share of exact exchange falls from 100% at short range to 21% at long range, which is the inverse of the crystal's electronic permittivity, and is half way between at 0.3 Å. Where a band edge is made of d levels whose shell isn't full, DD-RSH-CAM's gap can be far too wide: by 1 to 3 eV in the monoxides from MnO to NiO (Liu et al., 2020, J. Phys.: Condens. Matter 32, 015502). In our tests it is 0.7 eV too wide in TiO₂, whose shell is empty, and in LiCoO₂, whose cobalt has no moment, it is 6.5 eV where HSE06 gives 4.2.", "With r²SCAN, VASP also relaxed the states that are stable or nearly so in a larger supercell, of 144 atoms whose images lie 12.5 Å apart, and corrected them likewise. That changed their energies by −0.03 eV at +2, −0.04 eV at +1 and −0.01 eV at 0. DD-RSH-CAM wasn't run in that cell, and its energies at those charges are given the same changes.", "As the Fermi level rises through the gap, the defect's charge goes from +2 to 0. (+2/0) lies 4.93 eV above the valence-band top and 1.34 eV below the conduction-band bottom. It takes more than one electron at once (negative U), and there the charge +1 lies 0.29 eV higher. No negative state was found to be stable in the gap.", "Counting from the valence-band top, the study from r²SCAN's energies, in HSE06's gap of 5.2 eV, has (+2/0) at 4.09 eV. That puts (+2/0) 1.12 eV below HSE06's conduction-band bottom.", "At a charge of +2, it has 5 O at 1.91 to 2.10 Å. At a charge of 0, it has 4 O at 1.91 to 2.28 Å.", "The defect's own relaxation in DD-RSH-CAM gained 0.03 eV at +2, 0.04 eV at +1 and 0.04 eV at 0.", "The following capture's numbers are only for information, and aren't settled, since one of its two states isn't counted as stable. At a charge of 0 the defect can capture a hole from the valence-band top, which frees 4.65 eV. The atoms then move, by 2.2 amu^½ Å in mass-weighted distance, and give 1.13 eV to phonons, so the emission peaks at 3.52 eV. Of that relaxation, 0.33 eV is the correction for the cell's size, mostly for the ions' polarisation beyond it. The motion and its forces are only those within the cell. By the forces that set off that motion, the phonons' mean energy is 67 meV, and so the Huang–Rhys factor is 17. That makes the band 0.64 eV wide at half its height in the cold, and 0.70 eV at 300 K. The two states' parabolas cross 2.8 eV up, which is the classical barrier to capture without light. Any error in DD-RSH-CAM's gap passes into these energies. This capture is at the level (+1/0), 4.65 eV above the valence-band top and 1.63 eV below the conduction-band bottom. That isn't among the levels above, since the state at a charge of +1 misses being stable by 0.29 eV where it comes nearest. In that state, with one unpaired electron and 53% of the atoms' spin on one Zr and one Zn, it has 4 O at 1.90 to 2.23 Å.", "No run was made at a negative charge, since the search stops where PBEsol shows no level of the defect's own for more electrons, so such a state isn't ruled out.", "The functionals r²SCAN, HSE06 and DD-RSH-CAM agree that this defect can turn positive (a donor level), and that it is stable at a charge of +2 and 0. A level counts here however deep it is, and needn't dope the crystal. Further charges may be stable in each. The one level that can be compared is (+2/0): r²SCAN, HSE06 and DD-RSH-CAM put it 79%, 80% and 79% of the way up their gaps, and differ by 1% of the gap. These results aren't independent: each hybrid starts from r²SCAN's structures and spins and tries no other charge, and r²SCAN takes HSE06's band edges.", "Across a series of dopants between the atoms in this crystal, r²SCAN, HSE06 and DD-RSH-CAM mostly agree on the trend of the levels that all three give as values. Among 5 dopants, 18 pairs of those levels have the same charges and lie at least 5% of the gap apart in some functional, and all three put 17 of these pairs in the same order. That leaves out any level that one of them doesn't settle, on which they may agree less. On whether a dopant can turn positive, negative, both or neither anywhere in the gap, they agree for 6 of the 6 whose stable charges all three give."]}, "run_times": {"this_property": ["Our DFT code, r²SCAN DFPT permittivity and Born charges with their ground state (12 atoms, 72 k-points, further k-points of its own for the field's response): 9 s on 16 vCPUs (Intel Xeon).", "Our DFT code, RPA@r²SCAN dielectric matrix at one q-point with its ground state (12 atoms, 4 k-points, 1,272 empty bands, 150 eV screening cutoff): 15 s on 16 vCPUs (AMD EPYC).", "Our DFT code, DD-RSH-CAM single point (12 atoms, 40 k-points): 30 s on 16 vCPUs (Intel Xeon).", "Our DFT code, DD-RSH-CAM's screened stand-in single point with band energies (12 atoms, 40 k-points, bands at 5 k-points): 45 s on 16 vCPUs (AMD EPYC).", "Our DFT code, r²SCAN single point (12 atoms, 72 k-points): 8 s on 4 vCPUs (AMD EPYC).", "Our DFT code, HSE06 single point with band energies (12 atoms, 40 k-points, bands at 5 k-points): 29 s on 16 vCPUs (AMD EPYC).", "Our DFT code, r²SCAN single point with band energies (12 atoms, 126 k-points, bands at 4 k-points): 7 s on 4 vCPUs (AMD EPYC).", "Our DFT code, r²SCAN DFPT Γ-point phonons, permittivity and Born charges with their ground state (12 atoms, 72 k-points, further k-points of its own for the field's response): 28 s on 16 vCPUs (Intel Xeon).", "pydefect, finite-size charge corrections, 19 runs: 2 to 4 s each on 4 vCPUs (AMD EPYC), summing to 48 s.", "Its runs, timed or not, include those on the perfect crystal, and the semilocal search for the defect's structures."]}}